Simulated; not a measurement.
{"formula": "Li2O2", "space_group": "C2/m", "property": "point defect", "of": {"defect": "interstitial H"}, "method": {"name": "HSE06 supercell at one k-point, with the atoms held where r²SCAN left them after a search in PBEsol, and corrected for its size", "program": "VASP 6.6.1, with our DFT code for the band gap and the permittivities, and pydefect 0.10.1 for the correction", "known_error": "Hydrogen's levels were 0.09 eV from measured ones on average in eight semiconductors, though in wide gaps it came out deep where a shallow state is also seen; it binds localised holes less deeply than our study in r²SCAN, by up to 2 eV in the widest gaps."}, "notes": ["Charges from +1 to −1 were calculated, in a supercell of 96 atoms whose images lie 10.4 Å apart. There, at one mean-value k-point, away from Γ, VASP relaxed nine defect structures with PBEsol, and then, with r²SCAN, the best at each charge that the defect held. A relaxation stops, often at its first step in the second functional, once it is predicted to gain under 4 meV more in the first or 8 meV in the second, and that gain is counted. One that runs out of steps may have up to 50 meV left. The size correction (after Kumagai and Oba) uses a static permittivity of 4.3 to 10.1 by axis.", "Only the nearest neighbours are listed, so longer bonds may be left out.", "The remaining notes are on the crystal's structure and ground state.", "The gap in r²SCAN is typically 20 to 30% too narrow, by our tests."], "caution": "Some of these results are doubtful; see the notes after them.", "values": {"host_band_gap_eV": 4.9, "stable_charges": [1, 0, -1], "further_charges_may_be_stable": true, "transition_levels": [{"charges": "+1/0", "above_valence_band_eV": 0.79, "below_conduction_band_eV": 4.11}, {"charges": "0/-1", "above_valence_band_eV": 1.49, "below_conduction_band_eV": 3.41}]}, "structure": {"cell": {"a": 5.631, "b": 3.473, "c": 3.885, "beta": 112.48}, "sites": [["Li", "4i", 0.2167, 0, 0.2509], ["O", "4i", 0.1133, 0, 0.6837]], "relaxed_in": "r²SCAN", "starting_structure": "a calculated one from the Alexandria database"}, "ground_state": {"method": "r²SCAN", "program": "our DFT code", "energy_above_hull_meV_per_atom": 22, "magnetic_order": "none"}, "notes_on_the_results": {"notes": ["VASP then ran HSE06 on three of the defect's structures and on the perfect cell, with the atoms held. Those are the states that were stable in r²SCAN or might become so, and the hybrid hasn't tested any other charge. The valence-band top is the perfect cell's highest level, moved by r²SCAN's step from its k-point to the true top, and the gap of 4.9 eV is HSE06's by our DFT code.", "As the Fermi level rises through the gap, the defect's charge goes from +1 to 0, then −1. (+1/0) lies 0.79 eV above the valence-band top and 4.11 eV below the conduction-band bottom. (0/−1) lies 1.49 eV above the valence-band top and 3.41 eV below the conduction-band bottom.", "Counting from the valence-band top, the study from r²SCAN's energies, in the same gap, has (0/−1) at 2.21 eV. That study's energy at a charge of 0 isn't plain r²SCAN's, whose self-interaction tends to spread a carrier. The trapped hole's energy is taken from its orbital, as calculated in the same structure without that carrier.", "At a charge of +1, it has 1 O at 0.99 Å. At a charge of 0, with one unpaired electron and 88% of the atoms' spin on two O, it has 2 O at 1.14 Å. At a charge of −1, it has 2 O at 1.15 Å.", "At a charge of −1, HSE06 leaves a force of 1.2 eV/Å, net of any in the perfect cell, on an atom, so that state might gain up to some tenths of an eV by relaxing. With self-interaction taken out, the study in r²SCAN traps a hole 2.21 eV from the valence-band top, at a charge of 0. Methods can differ by half an eV or more on such a carrier, even on one structure.", "No starting structure put a second hole into the first one's distortion, so a state with two may lie lower than any here, which would deepen its level or add one.", "In the study in r²SCAN, the last hole at a charge of +1 is bound hardly more deeply, if at all, than one that traps itself in the perfect crystal, which gains 0.99 eV with its self-interaction avoided. So it may belong or pass to the host, and that charge may not be stable. HSE06 often makes so wide a gap too narrow, by a few tenths of an eV or, in the widest, by over 2 eV, so levels may lie further from one edge or both than is given, and one just inside the true gap may be missed.", "The remaining notes are on the crystal's structure and ground state.", "The crystal lies 22 meV per atom above another structure of this formula, one from the Materials Project in space group P6_3/mmc."]}, "run_times": {"this_property": ["Our DFT code, r²SCAN single point (4 atoms, 245 k-points): 5 s on 4 vCPUs (AMD EPYC).", "Our DFT code, HSE06 single point with band energies (4 atoms, 144 k-points, bands at 2 k-points): 8 s on 16 vCPUs (AMD EPYC).", "Our DFT code, r²SCAN single point with band energies (4 atoms, 567 k-points, bands at 4 k-points): 6 s on 4 vCPUs (AMD EPYC).", "Our DFT code, r²SCAN DFPT Γ-point phonons, permittivity and Born charges with their ground state (4 atoms, 245 k-points, further k-points of its own for the field's response): 15 s on 4 vCPUs (AMD EPYC).", "pydefect, finite-size charge corrections, 24 runs: 2 to 5 s each on 4 vCPUs, summing to 65 s.", "Its runs, timed or not, include those on the perfect crystal, and the semilocal search for the defect's structures."]}}